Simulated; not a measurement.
{"formula": "Ac2U2O7", "space_group": "Fd-3m", "property": "magnetic ground state among collinear orders", "method": {"name": "r²SCAN+U (U = 1 eV on uranium)", "program": "dft", "known_error": "On oxides and halides of Ce and uranium we have tested it on only two measured magnets, which are too few to give its error."}, "notes": ["The moments are spins alone, and a site's is that within a sphere whose radius is about 0.4 of its atom's shortest bond.", "The values with spin–orbit coupling rest on a further run, with no atom moved and the spins started along c. All the others leave it out. A small change in an actinide's spin doesn't show that the coupling matters little.", "The moments on uranium are the spins alone, without the orbital moment, which opposes the spin and is usually as large or larger. The real moments on uranium, and their order, may be quite different, or they may vanish.", "In our tests on UO₂, CeO₂ and CeF₃, the gap in r²SCAN+U was about 1 to 3 eV too narrow (against the measured gaps in Chen and Kaltsoyannis, J. Phys. Chem. C 126, 11426, 2022; Lukens et al., Chemical Science, 2023; and Itoh et al., Journal of Luminescence, 2009).", "With spin–orbit coupling a gap in r²SCAN+U is usually too narrow, so it needn't be nearer the real one than the gap without."], "caution": "Some of these results are doubtful; see the notes after them.", "values": {"magnetic_order": "antiferromagnetic", "kind_of_order_is_decided_in_this_method": true, "net_moment_μB_per_formula_unit": 0.0, "site_moments_μB": {"U": [1.66, -1.66]}, "with_spin_orbit": {"sizes_of_spin_moments_μB": {"U": 1.55}}, "without_it_on_the_same_k_points": {"sizes_of_spin_moments_μB": {"U": 1.66}}, "list_of_orders": [{"order": "the ground state's order (spins opposed in 2/3 of the U–U pairs at 4.04 Å and 2/3 at 7.00 Å)", "energy_meV_per_magnetic_atom": -1.1}, {"order": "spins opposed in half of the U–U pairs at 4.04 Å and half at 7.00 Å", "energy_meV_per_magnetic_atom": -0.8}, {"order": "spins opposed in 2/3 of the U–U pairs at 4.04 Å and 1/3 at 7.00 Å", "energy_meV_per_magnetic_atom": -0.5}, {"order": "spins opposed in 1/3 of the U–U pairs at 4.04 Å and 2/3 at 7.00 Å", "energy_meV_per_magnetic_atom": -0.3}, {"order": "parallel spins", "energy_meV_per_magnetic_atom": 0}]}, "structure": {"origin_choice": 2, "cell": {"a": 11.428}, "sites": [["Ac", "16c", 0, 0, 0], ["U", "16d", 0.5, 0.5, 0.5], ["O", "8a", 0.125, 0.125, 0.125], ["O", "48f", 0.4102, 0.125, 0.125]], "relaxed_in": "r²SCAN+U (U = 1 eV on uranium)", "starting_structure": "a calculated one from the Alexandria database"}, "ground_state": {"method": "r²SCAN+U", "program": "dft", "energy_above_hull_meV_per_atom": 0}, "notes_on_the_results": {"notes": ["By their coarse meshes of k-points, the list's energies can be several meV off.", "The lowest calculated mixture of competing phases rests on the fitted energy of U, with which that metal's compounds can be off by 1 eV for each of its atoms. Alloys and other metal-rich compounds of U are left out in r²SCAN+U, and one of them might lower the mixture.", "Spins are opposed in 2/3 of the U–U pairs at 4.04 Å. The spins form alternating (100) layers, 2.9 Å apart.", "This is the lowest state found from six collinear starts. The list's distances and energies, per U, are from rougher runs with fewer k-points, on the structure relaxed from parallel spins. With the two compared states relaxed and with the full k-points, this state lies 107 meV per U below parallel spins. The list leaves out the state without moments, which lies at +665.", "An order of the f orbitals strains the crystal by up to 0.2% and shifts atoms by up to 0.02 Å, which is averaged out in the structure that is given.", "The electrons with a U may settle in several states, and this is the lowest that a search found in this cell. The orbitals with a U have less symmetry than the starting structure, and the atoms were free to follow."]}}